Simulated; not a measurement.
{"formula": "Mn2RuIr6", "space_group": "P-1", "property": "electric field gradients and quadrupole couplings", "method": {"name": "r²SCAN", "program": "dft", "known_error": "These runs use the DFT code's usual PAW data, as the ground state did."}, "notes": ["The gradients are for atoms at rest. Vzz is the tensor's principal value of largest size. A coupling is the size of eQVzz/h, for the isotope's tabulated quadrupole moment Q (Stone, IAEA, INDC(NDS)-0833, 2021). A site's number counts its element's sites in the structure's order.", "Spin–orbit coupling is left out, which can move the gradients at and beside Ir. In our tests it moved some heavy elements' by next to nothing, and Bi's in Bi₂Se₃ by over half.", "The gradients are those of the magnetic state, whose order, uneven filling of the orbitals or slight distortion can give a site a gradient or an asymmetry that the structure's symmetry forbids. Where it makes a site's atoms differ, the largest is given. An NQR line leaves out the hyperfine field of that order, which would split it.", "The remaining notes are on the crystal's structure and ground state.", "r²SCAN can give a metal moments that are too large, or that the real one lacks, and can choose the wrong order."], "caution": "Some of these results are doubtful; see the notes after them.", "values": {"sites": {"Mn": {"Vzz_1e21_V_per_m2": 1.33, "asymmetry": 0.89, "isotope": "55Mn", "quadrupole_coupling_size_MHz": 10.6, "highest_NQR_line_MHz": 2.85}, "Ru": {"Vzz_1e21_V_per_m2": -3.73, "asymmetry": 0.36, "isotope": "101Ru", "quadrupole_coupling_size_MHz": 41.5, "highest_NQR_line_MHz": 12.2}, "Ir1": {"Vzz_1e21_V_per_m2": 3.43, "asymmetry": 0.48, "Vzz_axis": "at 59° to its shortest bond (to Ir)", "isotope": "191Ir", "quadrupole_coupling_size_MHz": 67.7, "highest_NQR_line_MHz": 35.1}, "Ir2": {"Vzz_1e21_V_per_m2": -3.4, "asymmetry": 0.49, "Vzz_axis": "towards a neighbouring Ir", "isotope": "191Ir", "quadrupole_coupling_size_MHz": 67.0, "highest_NQR_line_MHz": 34.8}, "Ir3": {"Vzz_1e21_V_per_m2": -4.2, "asymmetry": 0.93, "Vzz_axis": "along its bonds to Ir and Ru", "isotope": "191Ir", "quadrupole_coupling_size_MHz": 83.0, "highest_NQR_line_MHz": 47.0}}}, "structure": {"cell": {"a": 4.686, "b": 4.685, "c": 6.754, "alpha": 83.44, "beta": 76.39, "gamma": 60.29}, "sites": [["Mn", "2i", 0.4395, 0.6748, 0.6666], ["Ru", "1a", 0, 0, 0], ["Ir", "2i", 0.1132, 0.3366, 0.6671], ["Ir", "2i", 0.2242, 1.0013, 0.335], ["Ir", "2i", 0.3347, 0.3336, 0.9965]], "relaxed_in": "r²SCAN", "starting_structure": "a calculated one from the Alexandria database"}, "ground_state": {"method": "r²SCAN", "program": "dft", "energy_above_hull_meV_per_atom": 84, "magnetic_order": "antiferromagnetic"}, "notes_on_the_results": {"notes": ["By Löwdin's projections in the DFT code, Ir1's d orbitals hold 7.92 electrons, and dxy + dx²−y² − (dxz + dyz)/2 − dz² is +0.05, with z along the axis of Vzz; Ir2's d orbitals hold 7.92 electrons, and dxy + dx²−y² − (dxz + dyz)/2 − dz² is +0.09, with z along the axis of Vzz; Ir3's d orbitals hold 7.88 electrons, and dxy + dx²−y² − (dxz + dyz)/2 − dz² is −0.03, with z along the axis of Vzz. These counts move charge from anions to cations, so they compare only between sites with like neighbours, and to about 0.03 electron. A positive imbalance makes Vzz more positive, but uneven p orbitals, which aren't counted, often outweigh it.", "The gradient at Ir1, Ir2 and Ir3 is less sure than the known error says.", "At Mn and Ru, a coarser mesh of k-points may change the gradient by up to a quarter, or by 0.04 × 10²¹ V/m² where it is small.", "Where the asymmetry is near 1, Vzz's sign and axis say little."]}, "run_times": {"this_property": ["r²SCAN single point with electric field gradients (18 atoms, 768 k-points, spin-polarised): 3.6 min on 60 vCPUs (Intel Xeon).", "r²SCAN single point with electric field gradients on a coarser k-mesh as a check (18 atoms, 378 k-points, spin-polarised): 2.2 min on 16 vCPUs (Intel Xeon).", "r²SCAN single point (18 atoms, 480 k-points, spin-polarised): 2.0 min on 16 vCPUs (AMD EPYC).", "Together these used 4.7 vCPU-hours."]}}